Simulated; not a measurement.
{"formula": "KSrMnI5", "space_group": "C2/c", "property": "relaxed structure and formation energy", "method": {"name": "r²SCAN+U+rVV10 (U = 1.7 eV on Mn)", "program": "our DFT code", "known_error": "On oxides and halides with a U in our tests, it missed measured formation enthalpies by 0.03 eV per atom and volumes by 2% on average. Its competing phases and elements may have used any of our builds. Put on one zero, their energies agreed within 0.13 meV per atom in nine of ten, but about one magnetic run in fifty ended in another state."}, "notes": ["A learned potential took the relaxation's first steps, and DFT finished it. No distortion of lower symmetry was looked for, except any that an order of spins or orbitals brings, so the crystal may be unstable against one.", "The values with spin–orbit coupling rest on a further run, with no atom moved and the spins started along c. All the others leave it out. In our tests on six compounds, our DFT code and VASP differed by 0.01 eV per atom on average in the coupling's effect on the formation energy.", "The hull is built from a list of measured and predicted phases of these elements, in the same method. Most of those were relaxed by a learned potential and then loosely by DFT, which in a few left the potential's cell as it was.", "The energies of the metals with a U, and of O₂, F₂ and Cl₂, each have a shift that is fitted to measured formation enthalpies.", "A label such as I1 counts that element's sites, in the structure's order.", "The formation energy is relative to bcc K, fcc Sr (ferromagnetic in r²SCAN+rVV10, unlike the real metal; the moments lower that metal by about 8 meV per Sr atom), Mn's fitted energy and solid I₂.", "Our list of phases has no other structure of this formula, so none was compared.", "In our tests on five chlorides and bromides, the gap in r²SCAN with a U was up to 1.5 eV too narrow.", "With spin–orbit coupling a gap in r²SCAN+U+rVV10 is usually too narrow, so it needn't be nearer the real one than the gap without.", "r²SCAN+U+rVV10 can choose the wrong magnetic order, or give one to a crystal that really has none."], "caution": "Some of these results are doubtful; see the notes after them.", "values": {"formation_energy_eV_per_atom": -1.415, "energy_above_hull_meV_per_atom": 63, "band_gap_eV": 3.87, "gap_is_direct": false, "least_direct_gap_eV": 3.89, "density_g_per_cm3": 3.76, "volume_Å3_per_atom": 45.02, "magnetic_order": "antiferromagnetic", "kind_of_order_is_decided_in_this_method": false, "net_moment_μB_per_formula_unit": 0.0, "formation_energy_with_spin_orbit_eV_per_atom": -1.397, "band_gap_with_spin_orbit_eV": 3.65, "dimensions_of_bonding": 3, "is_polar": false, "nearest_neighbours_Å": {"Mn–I": 2.71, "Sr–I": 3.16, "K–I": 3.45}, "neighbours": {"K": "5 I (1 at 3.45, 2 at 3.52 and 2 at 3.59 Å)", "Sr": "6 I (2 at 3.16, 2 at 3.29 and 2 at 3.33 Å) [SrI₆ octahedron, angles 82 to 98°]", "Mn": "4 I (2 at 2.71 and 2 at 2.74 Å) [MnI₄ tetrahedron, angles 103 to 114°]", "I1": "2 Sr at 3.16 Å and 1 K at 3.45 Å", "I2": "1 Mn at 2.71 Å, 1 Sr at 3.29 Å and 1 K at 3.52 Å", "I3": "1 Mn at 2.74 Å, 1 Sr at 3.33 Å and 1 K at 3.59 Å"}, "lowest_mixture_of_other_formulas": [{"formula": "KSr2I5", "space_group": "P2_1/c", "share_of_atoms": 0.5, "formation_energy_eV_per_atom": -1.896, "structure_is_from": "the Materials Project"}, {"formula": "KMnI3", "space_group": "Pnma", "share_of_atoms": 0.312, "formation_energy_eV_per_atom": -1.186, "structure_is_by_analogy": true}, {"formula": "MnI2", "space_group": "P-3m1", "share_of_atoms": 0.188, "formation_energy_eV_per_atom": -0.848, "structure_is_from": "the Materials Project"}], "energy_above_that_mixture_meV_per_atom": 63}, "structure": {"cell": {"a": 10.266, "b": 13.608, "c": 11.195, "beta": 112.88}, "sites": [["K", "4e", 0, 0.3608, 0.25], ["Sr", "4a", 0, 0, 0], ["Mn", "4e", 0, 0.6816, 0.25], ["I", "4e", 0, 0.1071, 0.25], ["I", "8f", 0.1416, 0.2087, 0.6376], ["I", "8f", 0.1707, 0.4335, 0.9503]], "relaxed_in": "r²SCAN+U+rVV10 (U = 1.7 eV on Mn)", "before_relaxation": {"source": "a calculated one from the Alexandria database", "space_group": "C2/c", "cell": {"a": 10.564, "b": 13.753, "c": 11.642, "beta": 113.94}, "sites": [["K", "4e", 0, 0.3536, 0.25], ["Sr", "4a", 0, 0, 0], ["Mn", "4e", 0, 0.6817, 0.25], ["I", "4e", 0, 0.0997, 0.25], ["I", "8f", 0.1327, 0.2102, 0.6391], ["I", "8f", 0.1703, 0.436, 0.936]]}}, "notes_on_the_results": {"notes": ["The lowest orders that were compared lie within 1 meV per magnetic atom of each other, so in this method the crystal would order only below about 10 K, if at all, unless other pairs of spins couple more strongly.", "Through its 6 I, Sr shares corners with 2 Sr (Sr–I–Sr 125°) and 4 Mn. Through its 4 I, Mn shares corners with 4 Sr. That count leaves out K.", "The magnetic order is undecided, since the lowest states are too close to rank with confidence.", "The gap depends on the order: in r²SCAN+U+rVV10 and on the same k-points, another state, with a net moment of 5.0 μB per formula unit, has a gap that is 0.17 eV narrower.", "Occupations of the d shells' natural orbitals, out of 1 for each spin, with U = 1.7 eV on Mn: Mn, majority 1.00 × 5 and minority 0.08 × 2, 0.07, 0.03 × 2.", "The band gap is indirect, from Γ to the zone-boundary point k = (0, 1, 0). The least direct gap lies at Γ. Here k is in the reciprocal axes of the conventional cell."]}, "run_times": {"relaxation_and_ground_state": ["The learned potential PET-OMat, first guess at the structure, which DFT may not use (16 atoms): 6 s on 4 vCPUs (Intel Xeon).", "Our DFT code, r²SCAN+U+rVV10 single point, 10 runs (spin-polarised): from 9 s (32 atoms, 6 k-points, light settings) to 30 s (32 atoms, 9 k-points, light settings) on 16 vCPUs (Intel Xeon), summing to 3.2 min.", "Our DFT code, r²SCAN+U+rVV10 single point, 2 runs (16 atoms, 12 k-points, spin-polarised, light settings): 28 to 33 s each on 4 vCPUs (Intel Xeon).", "Our DFT code, r²SCAN+U+rVV10 relaxation, 3 runs (16 atoms, spin-polarised): from 38 s (16 k-points, 7 steps) to 52 s (63 k-points, 2 steps) on 16 vCPUs (Intel Xeon), summing to 2.1 min.", "Our DFT code, r²SCAN+U+rVV10 single point with band energies, 4 runs (16 atoms, spin-polarised): from 26 s (12 k-points, bands at 9 k-points) to 2.7 min (63 k-points, bands at 57 k-points) on 16 vCPUs, summing to 5.1 min.", "Our DFT code, r²SCAN+U+rVV10+SOC single point with band energies, 2 runs (16 atoms, 12 k-points): 30 s (with a search for the band edges over many further k-points) and 67 s (bands at 9 k-points) on 16 vCPUs.", "Together these used 3.3 vCPU-hours."]}}